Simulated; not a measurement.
{"formula": "HfTiFe2Rh2Al2", "space_group": "P-4m2", "property": "magnetic ground state among collinear orders", "method": {"name": "r²SCAN", "program": "dft", "known_error": "On insulators without a U in our tests, it told rightly whether a magnet has a net moment or is an antiferromagnet in 124 of 135, missed measured ordered moments by 0.4 μB on average, and gave an order to 9 of 22 that really have none. Its competing phases and elements may have used any of our builds. Put on one zero, their energies agreed within 0.13 meV per atom in nine of ten, but about one magnetic run in fifty ended in another state."}, "notes": ["The values leave out spin–orbit coupling.", "r²SCAN puts the magnetic metals Cr, Fe and Co too low in energy beside many of their compounds, so one that has been made can seem unstable, most of all where that element is among its competing phases.", "In an intermetallic compound, boride, carbide or silicide of a transition metal, the gap in r²SCAN can be too wide as well as too narrow."], "structure": {"cell": {"a": 4.258, "c": 6.036}, "sites": [["Hf", "1a", 0, 0, 0], ["Ti", "1c", 0.5, 0.5, 0.5], ["Fe", "2g", 0, 0.5, 0.2594], ["Rh", "2g", 0, 0.5, 0.7417], ["Al", "1b", 0.5, 0.5, 0], ["Al", "1d", 0, 0, 0.5]], "relaxed_in": "r²SCAN", "starting_structure": "a calculated one from the Open Quantum Materials Database"}, "values": {"magnetic_order": "none", "kind_of_order_is_decided_in_this_method": true, "net_moment_μB_per_formula_unit": 0.0}, "ground_state": {"method": "r²SCAN", "program": "dft", "energy_above_hull_meV_per_atom": 38}, "notes_on_the_results": {"notes": ["No lower state came from starting with parallel or opposed spins."]}}